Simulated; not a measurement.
{"material": "Al(111) on PtSi(011) (MnP structure)", "family": "metal films on ceramics with which they would react", "design": {"metal": "Al(111)", "substrate": "PtSi(011)"}, "interface": "Al(111) on PtSi(011) (MnP structure)", "metal_structure": "fcc", "model": "A clean film on a clean face, at 0 K. It is strained to a common cell with at least six of its atoms to a layer, and never to a smaller one or a multiple of that, even where the two lattices match, so it usually meets the face at many different sites. The work of adhesion is the work to part them, or twice the metal's surface energy if that is less. The contact angle follows from it by the Young–Dupré equation.", "method": "r²SCAN+rVV10 with PAW at 450 eV, in the DFT code. The learned potential PET-MAD searched for the face's reconstruction and the film's placing, and DFT relaxed the lowest that it found, with the ceramic's lower half held and the film's outer layers rigid. There is no dipole correction. The metal's surface energy is for the film's own strain, by r²SCAN+rVV10, with its own PAW datasets and a smooth cutoff centred on 300 eV. The crystal was strained in the plane as the film is, and its planes' spacing was relaxed. A slab of eight such planes, with one cell in the plane and so no room to reconstruct, was relaxed along its normal, and counted from that crystal. Left free, its planes had moved sideways by under 0.5 Å. With no strain that method gives 1.06 J/m², against 1.03 at 450 eV in the DFT code. Each material's crystal, the ceramic's surface energy and an insulator's band edges were calculated once beforehand, and aren't among this design's timed runs. The crystals and edges are from the DFT code, and a surface energy whose method isn't given above is from the DFT code.", "check_against_measurements": {"summary": "This method failed its check. On 45 pairs that would react, changes in the work of adhesion were 1.3 J/m² from those of liquid drops, mostly read at second hand, where 0.45 was allowed and predicting none gives 0.94. Under half of the large changes had the right sign. The drops' works were divided by 0.78, for temperature. A real drop lies on the products of its reaction, while this film lies on the unreacted crystal. The angle was not scored, and the height and any barrier are unchecked.", "properties": {}}, "caution": "Some of these results are doubtful; see the notes after them.", "work_of_adhesion_J_per_m2": 1.95, "work_to_part_J_per_m2": 1.95, "work_to_part_before_sides_relax_J_per_m2": 2.47, "work_to_part_by_PET_MAD_J_per_m2": 1.65, "given_back_as_sides_relax_J_per_m2": {"film": 0.25, "ceramic": 0.27}, "contact_angle_degrees": 22, "metal_surface_energy_J_per_m2": 1.01, "ceramic_surface_energy_mean_of_both_faces_J_per_m2": 1.5, "first_layer_above_highest_ceramic_atom_angstrom": 1.91, "first_layer_to_nearest_ceramic_atom": {"Al–Si": {"least_angstrom": 2.46, "mean_angstrom": 2.73, "film_atoms": 12, "film_atoms_near_the_least": 8, "near_means_within_angstrom": 0.35}, "Al–Pt": {"least_angstrom": 2.61, "mean_angstrom": 3.12, "film_atoms": 12, "film_atoms_near_the_least": 6, "near_means_within_angstrom": 0.35}}, "in_the_top_angstrom_of_a_cell_of_the_bare_face": "2 Si and 2 Pt", "area_angstrom2": 77.8, "film_principal_strains": [-0.007, -0.0531], "angle_as_laid_between_film_shortest_in_plane_bond_and_face_shortest_repeat_degrees": 0.0, "k_mesh": [5, 2, 1], "crystals": ["PtSi is indexed in Pnma, with a = 5.602 Å, b = 3.598 Å, c = 5.934 Å, as DFT relaxed it. It started from the Crystallography Open Database's entry 2106969, which PET-MAD relaxed first."], "structure_relaxed_by_PET_MAD": {"cell_angstrom": [[5.602, 0.0, 0.0], [0.0, 13.88, 0.0], [0.0, 0.0, 28.191]], "elements": ["Si", "Si", "Si", "Si", "Pt", "Pt", "Pt", "Pt", "Pt", "Pt", "Pt", "Pt", "Si", "Si", "Si", "Si", "Si", "Si", "Si", "Si", "Pt", "Pt", "Pt", "Pt", "Pt", "Pt", "Pt", "Pt", "Si", "Si", "Si", "Si", "Si", "Si", "Si", "Si", "Pt", "Pt", "Pt", "Pt", "Pt", "Pt", "Pt", "Pt", "Si", "Si", "Si", "Si", "Al", "Al", "Al", "Al", "Al", "Al", "Al", "Al", "Al", "Al", "Al", "Al", "Al", "Al", "Al", "Al", "Al", "Al", "Al", "Al", "Al", "Al", "Al", "Al", "Al", "Al", "Al", "Al", "Al", "Al", "Al", "Al", "Al", "Al", "Al", "Al", "Al", "Al", "Al", "Al", "Al", "Al", "Al", "Al", "Al", "Al", "Al", "Al"], "positions_angstrom": [[1.821, 2.981, 5.501], [1.821, 9.921, 5.501], [0.982, 6.449, 5.5], [0.982, 13.389, 5.5], [2.788, 5.042, 6.463], [2.788, 11.982, 6.463], [0.016, 1.569, 6.464], [0.016, 8.509, 6.464], [0.04, 4.416, 6.581], [0.04, 11.356, 6.581], [2.764, 0.948, 6.579], [2.764, 7.888, 6.579], [3.812, 2.991, 7.358], [3.812, 9.931, 7.358], [4.593, 6.46, 7.358], [4.593, 13.4, 7.358], [1.74, 4.65, 8.529], [1.74, 11.59, 8.529], [1.061, 1.18, 8.53], [1.061, 8.12, 8.53], [2.769, 6.689, 9.333], [2.769, 13.629, 9.333], [0.032, 3.218, 9.333], [0.032, 10.158, 9.333], [5.563, 6.121, 9.636], [5.564, 13.029, 9.559], [2.82, 2.651, 9.63], [2.845, 9.583, 9.653], [3.806, 4.687, 10.482], [3.814, 11.646, 10.51], [4.582, 1.209, 10.398], [4.623, 8.18, 10.544], [1.8, 6.393, 11.572], [1.871, 13.436, 11.741], [1.09, 2.879, 11.601], [1.033, 9.886, 11.62], [2.664, 1.514, 13.311], [2.834, 8.457, 12.387], [5.566, 5.017, 12.341], [5.609, 11.958, 12.319], [5.564, 0.933, 12.536], [5.66, 7.869, 12.85], [2.731, 4.345, 12.675], [2.808, 11.317, 12.735], [3.777, 6.447, 13.455], [3.879, 13.311, 13.598], [4.651, 2.994, 13.509], [4.717, 10.01, 13.539], [5.121, 3.515, 15.881], [7.871, 3.432, 15.252], [6.278, 5.662, 14.777], [4.928, 8.001, 15.539], [8.976, 5.788, 15.807], [7.622, 8.068, 14.903], [6.274, 10.378, 15.63], [5.013, 12.722, 15.793], [8.988, 10.286, 15.694], [7.733, 12.656, 15.633], [6.402, 1.137, 15.154], [9.242, 1.14, 15.686], [4.904, 1.914, 18.059], [7.664, 1.934, 17.791], [6.333, 4.257, 18.123], [4.906, 6.539, 17.954], [9.076, 4.217, 18.05], [7.663, 6.571, 18.019], [6.279, 8.844, 17.922], [4.878, 11.154, 18.024], [9.081, 8.836, 18.034], [7.68, 11.164, 18.028], [6.309, 13.51, 18.074], [9.09, 13.493, 17.996], [4.889, 0.351, 20.388], [7.69, 0.351, 20.388], [6.29, 2.664, 20.388], [4.889, 4.978, 20.388], [9.091, 2.664, 20.388], [7.69, 4.978, 20.388], [6.29, 7.291, 20.388], [4.889, 9.604, 20.388], [9.091, 7.291, 20.388], [7.69, 9.604, 20.388], [6.29, 11.918, 20.388], [9.091, 11.918, 20.388], [4.889, 3.436, 22.691], [7.69, 3.436, 22.691], [6.29, 5.749, 22.691], [4.889, 8.062, 22.691], [9.091, 5.749, 22.691], [7.69, 8.062, 22.691], [6.29, 10.376, 22.691], [4.889, 12.689, 22.691], [9.091, 10.376, 22.691], [7.69, 12.689, 22.691], [6.29, 1.122, 22.691], [9.091, 1.122, 22.691]]}, "structure_relaxed_by_DFT": {"cell_angstrom": [[5.602, 0.0, 0.0], [0.0, 13.88, 0.0], [0.0, 0.0, 28.191]], "elements": ["Si", "Si", "Si", "Si", "Pt", "Pt", "Pt", "Pt", "Pt", "Pt", "Pt", "Pt", "Si", "Si", "Si", "Si", "Si", "Si", "Si", "Si", "Pt", "Pt", "Pt", "Pt", "Pt", "Pt", "Pt", "Pt", "Si", "Si", "Si", "Si", "Si", "Si", "Si", "Si", "Pt", "Pt", "Pt", "Pt", "Pt", "Pt", "Pt", "Pt", "Si", "Si", "Si", "Si", "Al", "Al", "Al", "Al", "Al", "Al", "Al", "Al", "Al", "Al", "Al", "Al", "Al", "Al", "Al", "Al", "Al", "Al", "Al", "Al", "Al", "Al", "Al", "Al", "Al", "Al", "Al", "Al", "Al", "Al", "Al", "Al", "Al", "Al", "Al", "Al", "Al", "Al", "Al", "Al", "Al", "Al", "Al", "Al", "Al", "Al", "Al", "Al"], "positions_angstrom": [[1.821, 2.981, 5.501], [1.821, 9.921, 5.501], [0.982, 6.449, 5.5], [0.982, 13.389, 5.5], [2.788, 5.042, 6.463], [2.788, 11.982, 6.463], [0.016, 1.569, 6.464], [0.016, 8.509, 6.464], [0.04, 4.416, 6.581], [0.04, 11.356, 6.581], [2.764, 0.948, 6.579], [2.764, 7.888, 6.579], [3.812, 2.991, 7.358], [3.812, 9.931, 7.358], [4.593, 6.46, 7.358], [4.593, 13.4, 7.358], [1.74, 4.65, 8.529], [1.74, 11.59, 8.529], [1.061, 1.18, 8.53], [1.061, 8.12, 8.53], [2.769, 6.689, 9.333], [2.769, 13.629, 9.333], [0.032, 3.218, 9.333], [0.032, 10.158, 9.333], [5.559, 6.121, 9.62], [5.558, 13.036, 9.547], [2.827, 2.655, 9.62], [2.849, 9.587, 9.624], [3.817, 4.685, 10.49], [3.834, 11.639, 10.49], [4.577, 1.209, 10.38], [4.612, 8.178, 10.51], [1.796, 6.408, 11.552], [1.868, 13.445, 11.712], [1.079, 2.915, 11.588], [1.025, 9.906, 11.6], [2.682, 1.535, 13.228], [2.818, 8.457, 12.361], [5.584, 5.039, 12.359], [5.61, 11.972, 12.328], [5.574, 0.949, 12.505], [5.632, 7.882, 12.757], [2.748, 4.366, 12.669], [2.82, 11.32, 12.655], [3.785, 6.463, 13.44], [3.881, 13.328, 13.55], [4.656, 3.005, 13.477], [4.704, 9.999, 13.518], [5.107, 3.441, 15.854], [7.882, 3.412, 15.223], [6.256, 5.659, 14.801], [4.938, 7.995, 15.577], [8.992, 5.772, 15.772], [7.6, 8.071, 14.84], [6.269, 10.349, 15.645], [4.994, 12.692, 15.764], [9.011, 10.274, 15.693], [7.748, 12.631, 15.599], [6.416, 1.097, 15.087], [9.206, 1.102, 15.667], [4.894, 1.891, 18.069], [7.656, 1.912, 17.837], [6.321, 4.241, 18.087], [4.9, 6.514, 17.998], [9.058, 4.192, 18.035], [7.666, 6.546, 18.022], [6.266, 8.821, 17.975], [4.866, 11.13, 18.037], [9.065, 8.812, 18.036], [7.666, 11.151, 18.024], [6.289, 13.489, 18.066], [9.068, 13.465, 18.013], [4.886, 0.336, 20.365], [7.688, 0.336, 20.365], [6.287, 2.65, 20.365], [4.886, 4.963, 20.365], [9.088, 2.65, 20.365], [7.688, 4.963, 20.365], [6.287, 7.276, 20.365], [4.886, 9.59, 20.365], [9.088, 7.276, 20.365], [7.688, 9.59, 20.365], [6.287, 11.903, 20.365], [9.088, 11.903, 20.365], [4.886, 3.421, 22.668], [7.688, 3.421, 22.668], [6.287, 5.734, 22.668], [4.886, 8.047, 22.668], [9.088, 5.734, 22.668], [7.688, 8.047, 22.668], [6.287, 10.361, 22.668], [4.886, 12.674, 22.668], [9.088, 10.361, 22.668], [7.688, 12.674, 22.668], [6.287, 1.107, 22.668], [9.088, 1.107, 22.668]]}, "notes_on_the_results": {"warnings": ["To fit the cell, the film's area is reduced by over 5%. The metal's surface energy is that strained film's. The comparison with measurements used unstrained ones, so it doesn't test this one.", "The work to part, the contact angle and any cap on the work of adhesion are the strained film's too. A thick film or a drop would shed the strain, and its values would need a less strained cell.", "By PET-MAD's energies of known phases, these two would react, by 0.37 eV an atom. This is their contact before any new phase has grown."]}, "run_times": ["search of a film's placings with PET-MAD (96 atoms): 84 s on 16 vCPUs (AMD EPYC).", "r²SCAN+rVV10 relaxation of a slab, 5 runs (48 to 96 atoms): 40 to 494 s each on 16 vCPUs (Intel Xeon).", "r²SCAN+rVV10 relaxation of a metal's crystal and slab, 4 runs (8 atoms): 9 to 58 s each on 16 vCPUs (AMD EPYC, Intel Xeon)."]}